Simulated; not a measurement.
{"formula": "LaAsO4", "space_group": "I4_1/a", "property": "vacancy", "of": {"defect": "La vacancy", "charge": 0}, "method": {"name": "r²SCAN supercell, relaxed in a fixed cell", "program": "dft", "known_error": "In 25 pure metals the vacancy's energy was 0.3 eV from the measured one on average and up to 1.1 eV off, and five vacancies other than O's in compounds with a gap were 0.2 to 1.1 eV too low; no alloy or metallic compound was checked, and of magnetic compounds only two oxides, whose O vacancies were 0.3 and 0.9 eV too high."}, "notes": ["It is in a supercell of 60 atoms that repeats every 10.1 Å.", "In the compound the chemical potential of La is at most its element's, and wherever it is lower, the vacancy costs less by as much.", "Only the neutral defect was calculated, though in a crystal with a gap a charged one may cost less.", "The remaining notes are on the crystal's structure and ground state.", "A real form can lie above another if it is made at high pressure or temperature. DFT can also misrank two forms, as r²SCAN puts rutile above anatase, and hcp Co above bcc.", "The gap in r²SCAN is typically 20 to 30% too narrow, by our tests."], "caution": "Some of these results are doubtful; see the notes after them.", "structure": {"origin_choice": 2, "cell": {"a": 5.189, "c": 11.881}, "sites": [["La", "4a", 0, 0.25, 0.125], ["As", "4b", 0, 0.25, 0.625], ["O", "16f", 0.129, 0.0061, 0.7014]], "relaxed_in": "r²SCAN", "starting_structure": "a calculated one from the Materials Project"}, "values": {"formation_energy_with_its_atom_put_in_its_element_eV": 15.07, "the_same_with_no_atom_moved_eV": 16.86, "element_as": "double hcp La (space group P6_3/mmc)", "change_of_net_moment_muB": 1.0}, "ground_state": {"method": "r²SCAN", "program": "dft", "energy_above_hull_meV_per_atom": 8, "magnetic_order": "none"}, "notes_on_the_results": {"notes": ["Those differ slightly, which adds to the error of any difference between the runs, and can by itself fail a check.", "Relaxing moves the nearest atoms: 8 O by between 0.60 Å inwards and 0.28 Å outwards. That counts only the distance from the site, and the whole move is up to 1.43 Å. The distances that shorten by 0.4 Å or more, to under 3.6 Å, are 1 As–O from 3.09 to 1.83 Å, 1 O–O from 2.84 to 1.31 Å, 1 As–La from 3.94 to 3.49 Å, 1 As–O from 3.09 to 2.08 Å, 1 La–O from 3.64 to 3.20 Å, 1 As–As from 3.94 to 3.15 Å and 8 more, which may include new bonds. Further out, 2 As move by 0.7 to 0.9 Å.", "The crystal's gap in r²SCAN is 4.95 eV, and the vacancy leaves 1.0 electrons in it, about 0.7 eV above the valence band, and 1.0 empty states in it, about 2.2 eV above the valence band. Further empty levels lie down to about 0.2 eV under the conduction band, and further filled levels lie up to about 0.2 eV above the valence band.", "Many real oxides, nitrides and halides trap a hole on one or two anions beside a cation's vacancy, and a functional without exact exchange tends to spread it. So such a vacancy's empty levels may lie much deeper in the gap, and nothing here shows that it is a shallow acceptor.", "One La lies 6.5 Å away, about as far as the supercell reaches, yet its bond to one O, which is 5.2 Å from the defect, goes from 2.51 to 2.66 Å. So the distortion may be that of the defect and its copies together, and a lone one's may differ. A learned potential (PET-OMat) gave DFT its first guess. It also pushed the atoms around this vacancy to look for other minima, and the lowest that it reached in that way led DFT to a higher form. Six further starting structures for DFT had a new bond between two of the vacancy's anions, or one anion moved into the empty site. One of the second kind gave the lowest form. Also relaxed: the same site from a starting structure with an anion in the empty site, 0.04 eV higher (its largest move is O's 1.77 Å, its shortest new contact is O–O at 1.31 Å and its highest filled level lies about 0.6 eV above the valence band); the same site from a starting structure with bonded anions, 0.38 eV higher (its largest move is O's 1.91 Å, its shortest new contact is O–O at 1.32 Å and its highest filled level lies about 0.5 eV above the valence band); the same site from a pushed guess, 0.46 eV higher (its largest move is O's 1.22 Å and its shortest new contact is O–O at 1.46 Å); the same site from a starting structure with bonded anions, 0.98 eV higher; the same site from its first guess, 1.13 eV higher; the same site from a starting structure with bonded anions, 2.40 eV higher.", "The remaining notes are on the crystal's structure and ground state.", "The crystal lies 8 meV per atom above another structure of this formula, one from the Materials Project in space group P2_1/c."]}, "run_times": {"this_property": ["The learned potential PET-OMat, relaxations of a supercell with a vacancy (59 atoms, 1 defect position): 70 s on 16 vCPUs (AMD EPYC).", "r²SCAN relaxation in a fixed cell, 19 runs (2×2×2 k-mesh): from 18 s (59 atoms, 7 steps) to 3.0 min (59 atoms, spin-polarised, 23 steps) on 16 vCPUs (AMD EPYC), summing to 18 min.", "r²SCAN single point, 28 runs (59 atoms, spin-polarised): from 15 s (2×2×2 k-mesh) to 65 s (3×3×3 k-mesh) on 16 vCPUs (AMD EPYC), summing to 14 min.", "r²SCAN single point, 2 runs (12 atoms): 7 s (40 k-points) and 9 s (135 k-points) on 4 vCPUs (AMD EPYC).", "r²SCAN single point, 2 runs (59 atoms, 2×2×2 k-mesh, spin-polarised): 80 to 88 s each on 16 vCPUs (AMD EPYC).", "Together these used 9.8 vCPU-hours.", "Its runs, timed or not, include those on the perfect crystal, but not any shared ones behind its element's energy."]}}